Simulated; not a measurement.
{"formula": "Sr2BiPuO6", "space_group": "C2/m", "property": "refractive index and optical absorption", "method": {"name": "r²SCAN by independent particles, moved to HSE06's gap, without excitons, local fields, phonons or spin–orbit coupling", "program": "dft", "known_error": "We have no test on magnets, and in our tests on 54 other crystals with direct gaps over 1.2 eV, it missed the refractive index measured below the gap by 3% on average."}, "notes": ["In a magnet one shift for all transitions is crude, and those within an ion's own shell, which colour many such crystals, are missing. With Bi and Pu, spin–orbit coupling could lower the edge by anything from almost nothing to about 1.2 eV, and no value from this spectrum is corrected for that. If p, d or f levels of Bi and Pu form a band edge, spin–orbit coupling mixes them, which can brighten a weak or forbidden transition, though not one that parity forbids, and can shrink the spread between polarisations. r²SCAN misplaces the f levels of Pu, so the transitions from or to them are unreliable.", "Spin–orbit coupling, which is left out, splits a partly filled f shell, and may change the gap and this spectrum markedly.", "The onsets share the error of HSE06's gap. We have no test on such magnets, and in our tests on four magnetic dioxides of actinides HSE06 missed the measured gap by 0.3 eV on average.", "The remaining notes are on the crystal's structure and ground state.", "A partly filled 5f shell has several states in r²SCAN, and a calculation can end in one that is up to 0.1 eV per atom above the lowest, with another gap and another ranking of the magnetic orders.", "r²SCAN puts the filled 5f levels of plutonium too high and the empty ones too low, so the real gap may be much wider than r²SCAN's, as it was by 1.5 to 2 eV in our tests of three dioxides.", "With spin–orbit coupling a gap in r²SCAN is usually too narrow, so it needn't be nearer the real one than the gap without.", "r²SCAN can choose the wrong magnetic order, or give one to a crystal that really has none."], "caution": "The crystal's structure or ground state is in some doubt; see the notes after the results.", "values": {"refractive_index_at_long_wavelengths": 2.27, "electronic_permittivity": 5.13, "refractive_index_at_589_nm": 2.42, "refractive_index_at_589_nm_by_polarisation": {"at 10° from b": 2.39, "at 8° from c": 2.42, "at 44° from a": 2.46}, "birefringence_at_long_wavelengths": 0.038, "birefringence_at_589_nm": 0.064, "abbe_number": null, "onset_of_direct_absorption_at_1_per_μm_eV": 2.88, "onset_above_band_gap_eV": 0.52, "onset_of_direct_absorption_at_10_per_μm_eV": 3.12, "direct_absorption_at_589_nm_per_μm": 0, "efficiency_of_an_ideal_solar_cell_0.5_μm_thick_by_direct_absorption_percent": 7.9}, "structure": {"cell": {"a": 10.474, "b": 6.089, "c": 6.095, "beta": 125.06}, "sites": [["Sr", "4i", 0.2489, 0, 0.7254], ["Bi", "2a", 0, 0, 0], ["Pu", "2d", 0, 0.5, 0.5], ["O", "4i", 0.2641, 0, 0.1496], ["O", "8j", 0.0668, 0.2578, 0.3288]], "relaxed_in": "r²SCAN", "starting_structure": "a calculated one, made by putting other elements into a structure from the Materials Project or the Crystallography Open Database and relaxing it with the learned potential PET-OMat"}, "ground_state": {"method": "r²SCAN", "program": "dft", "energy_above_hull_meV_per_atom": 59, "magnetic_order": "antiferromagnetic"}, "notes_on_the_results": {"notes": ["Every transition is moved up by 1.10 eV, which makes the least direct gap 2.38 eV, as in HSE06. The band gap in HSE06 is 2.36 eV, and without phonons nothing is absorbed between the two.", "The transition across r²SCAN's least direct gap is forbidden or nearly so: its Kane energy 2|p|²/m is under 0.01 eV. The first transition at that point whose mean Kane energy is 1 eV or more lies 2.88 eV higher.", "Direct absorption that is under 1 per μm, but can still matter in a thick piece, begins at the least direct gap of 2.38 eV.", "Some polarisation reaches 1 per μm at 2.46 eV, and at 3.04 eV all of them do, a spread of 0.58 eV. The first polarisation lies nearly perpendicular to the bc plane and the last at 37° from b, 82° apart. In between, the strongest absorption falls back to 0.70 per μm, at 2.76 eV.", "Up to 9 eV, the mean ε₂, smoothed by 0.1 eV, has peaks of 5.9 at 3.5 eV, 3.3 at 4.6 eV, 6.5 at 6.0 eV and 5.2 at 7.5 eV.", "The mean index rises by 0.1759 from 656 to 486 nm, for an Abbe number of 8.1, which doesn't count, since the crystal absorbs at or near those wavelengths.", "Sunlight (AM1.5G) offers 8.1 mA/cm² above the band gap of 2.36 eV, of which a film 500 nm thick on a mirror, with no reflection at its front, absorbs 4.2. With only the radiative loss of a perfect absorber with that gap, a film's efficiency would be 7.9%.", "The remaining notes are on the crystal's structure and ground state.", "The ground state's moments on plutonium are the spins alone, without the orbital moments that spin–orbit coupling brings. The real moments on plutonium, and their order, may be quite different, or they may vanish."]}, "run_times": {"this_property": ["HSE06 single point with band energies, with its SCF unconverged, 2 runs (20 atoms, 24 k-points, bands at 4 k-points, spin-polarised): 1.8 to 3.0 min each on 16 vCPUs (Intel Xeon).", "HSE06 single point with band energies, 2 runs (20 atoms, 24 k-points, bands at 4 k-points, spin-polarised): 42 to 46 min each on 16 vCPUs (Intel Xeon).", "PBEsol+U single point, 2 runs (20 atoms, 12 k-points, spin-polarised): 24 to 82 s each on 4 vCPUs (Intel Xeon).", "PBEsol+U search for the lowest filling of the orbitals (20 atoms, 12 k-points, spin-polarised, light settings): 2.0 min on 4 vCPUs (Intel Xeon).", "r²SCAN single point with independent-particle optics, with its SCF unconverged, 2 runs (20 atoms, 108 k-points, 110 empty bands, spin-polarised): 6.8 to 12 min each on 16 vCPUs (Intel Xeon).", "r²SCAN single point with independent-particle optics (20 atoms, 108 k-points, 110 empty bands, k·p interpolation between the k-points, spin-polarised): 21 min on 32 vCPUs (Intel Xeon).", "r²SCAN single point with independent-particle optics (20 atoms, 108 k-points, 1 k-point for the optics, 71 empty bands, spin-polarised): 21 min on 16 vCPUs (Intel Xeon).", "Together these used 47 vCPU-hours."]}}